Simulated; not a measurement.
{"formula": "Ag8AlSn2", "space_group": "P-1", "property": "plasma frequency and Fermi velocity", "method": {"name": "r²SCAN", "program": "The DFT code and BoltzTraP2 26.3.1", "known_error": "In our tests on 28 metals, its plasma frequencies missed the measured ones by 13% in the median and were mostly too high, most of all in the magnets Fe and FeSn, at 1.7 and 2.6 times the measured."}, "notes": ["BoltzTraP2 interpolated the bands from 13051 irreducible k-points. The sums over the Fermi surface are at 300 K, without spin–orbit coupling. The plasma frequency is Drude's, unscreened. All electrons are taken to have one mean free path λ, which isn't calculated. Correlations that make electrons heavier are left out.", "The remaining notes are on the crystal's structure and ground state.", "r²SCAN puts grey tin, the reference for Sn, about 0.1 eV per atom too far below white tin, the metal (against the real difference in Mehl et al., arXiv:2010.07168). So a metal's formation energy can be about 0.1 eV too high for each Sn atom, as our fit to measured intermetallics also finds, with a wide scatter. That changes its energy above the hull only where elemental Sn is a competing phase."], "structure": {"cell": {"a": 5.102, "b": 5.13, "c": 7.854, "alpha": 90.16, "beta": 97.53, "gamma": 99.19}, "sites": [["Ag", "2i", 0.086, 0.1751, 0.3517], ["Ag", "2i", 0.2634, 0.5464, 0.0891], ["Ag", "2i", 0.3666, 0.7327, 0.4582], ["Ag", "2i", 0.4727, 0.9103, 0.8259], ["Al", "1a", 0, 0, 0], ["Sn", "2i", 0.192, 0.3627, 0.7232]], "relaxed_in": "r²SCAN", "starting_structure": "a calculated one from the Alexandria database"}, "values": {"plasma_frequency_eV": 5.85, "rms_fermi_velocity_1e5_m_per_s": 9.53, "resistivity_times_mean_free_path_1e-16_ohm_m2": 14.5, "lowest_plasma_frequency_eV": 5.24, "highest_plasma_frequency_eV": 6.48, "resistivity_times_mean_free_path_along_best_axis_1e-16_ohm_m2": 12.2, "resistivity_times_mean_free_path_along_worst_axis_1e-16_ohm_m2": 17.7}, "ground_state": {"method": "r²SCAN", "program": "dft", "energy_above_hull_meV_per_atom": 68, "magnetic_order": "none"}, "notes_on_the_results": {"notes": ["The plasma frequency is 6.48 eV at 19° from [11−1], 5.75 at 20° from [1−1−1] and 5.24 at 21° from [101], with a root mean square of 5.85. On their own k-mesh, these sums have 0.26 states per eV and atom at the Fermi level.", "The resistivity times λ is 12.2 × 10⁻¹⁶ Ω m² at 18° from [11−1], 14.7 at 18° from [1−1−1] and 17.7 at 24° from [101], with a harmonic mean of 14.5."]}, "run_times": {"this_property": ["r²SCAN single point with band energies, 30 runs (11 atoms, 240 k-points): from 21 s (bands at 203 k-points) to 43 s (bands at 816 k-points) on 16 vCPUs (AMD EPYC), summing to 17 min.", "BoltzTraP2, band interpolation and Boltzmann transport, 3 runs (11 atoms, 5 bands): from 13 s (203 irreducible k-points) to 16 s (1,514 irreducible k-points) on 4 vCPUs (AMD EPYC), summing to 42 s.", "BoltzTraP2, band interpolation and Boltzmann transport, 2 runs (11 atoms, 5 bands): 52 s (4,422 irreducible k-points) and 8.6 min (13,051 irreducible k-points) on 32 vCPUs.", "Together these used 9.5 vCPU-hours."]}}